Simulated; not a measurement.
{"formula": "ZnScRhO4", "space_group": "Imma", "property": "band gap", "method": {"name": "HSE06, without phonons or spin–orbit coupling, but for the values that name the coupling", "program": "dft"}, "notes": ["If this gap lies between the filled and the empty d levels of Rh, excitations within that shell can absorb light far below it.", "Coordinates of k are in the reciprocal axes of the conventional cell."], "values": {"band_gap_eV": 2.64, "gap_type": "direct", "valence_top_at": "zone-boundary point k = (0, 0, 1)", "conduction_bottom_at": "zone-boundary point k = (0, 0, 1)", "least_direct_gap_eV": 2.64, "band_gap_with_spin_orbit_eV": 2.65}, "structure": {"cell": {"a": 6.128, "b": 6.156, "c": 8.406}, "sites": [["Zn", "4e", 0, 0.25, 0.6168], ["Sc", "4a", 0, 0, 0], ["Rh", "4c", 0.25, 0.25, 0.25], ["O", "8h", 0, 0.0238, 0.2514], ["O", "8i", 0.2301, 0.25, 0.0042]], "relaxed_in": "r²SCAN", "starting_structure": "a calculated one from the Alexandria database"}, "ground_state": {"method": "r²SCAN", "program": "dft", "energy_above_hull_meV_per_atom": 5, "band_gap_eV": 1.16, "magnetic_order": "none"}, "notes_on_the_results": {"notes": ["The gap with spin–orbit coupling is HSE06's, plus the 0.01 eV that the coupling adds to the gap in r²SCAN on this structure."], "on_the_method": {"known_error": "In our tests on 13 compounds of Ru, Rh or Os without moments, to which it gave under 2.3 eV, HSE06's gap was always wider than the measured one, by 0.35 eV on average."}}, "run_times": {"this_property": ["HSE06 single point with band energies (14 atoms, 108 k-points, bands at 2 k-points): 28 s on 16 vCPUs (AMD EPYC).", "r²SCAN+SOC single point with band energies (14 atoms, 4×4×4 k-mesh, with a search for the band edges over many further k-points): 13 s on 16 vCPUs (AMD EPYC).", "Together these used 11 vCPU-minutes.", "Of these, the runs added for a study of the band edges with spin–orbit coupling (methods run: r²SCAN+SOC) used 3.5 vCPU-minutes.", "A calculation may also rest on runs that weren't added for it."]}}